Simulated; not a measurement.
{"material": "VPd₃ on Si(110)", "family": "metallic compounds on silicon and germanium", "design": {"semiconductor": "Si", "face": "(110)", "contact": "VPd3"}, "name": "VPd₃ on Si(110)", "semiconductor": "Si", "semiconductor_face": "(110)", "contact": "VPd3", "contact_structure": "relaxed from COD 2311010", "contact_space_group": "I4/mmm", "spin": "none, so any magnetic order is left out", "terminating_element": null, "segregated_element": null, "method": "Periodic cells of alternating semiconductor and contact, each with two interfaces and its own orientation of the contact, which takes the strain. The learned potential PET-MAD chose each cell's endings and arrangement. Our DFT code then relaxed all but the semiconductor's middle in r²SCAN (PAW, 480 eV). A barrier joins r²SCAN's Fermi level to the bulk's HSE06 band edges through the electrostatic potential in that middle, with spin–orbit coupling in the valence edge. It and the interface energy are means of the cell's two interfaces. The interface energy is against the bulk semiconductor and the strained contact, whose strain energy is the learned potential's, at the chemical potentials given, which are in the middle of any range that is left free, and against the pure element for any added atoms. That with no reservoir has each cell at the potentials that favour it least, of those that the two crystals allow. A relaxation has settled once its forces are under 0.12 eV/Å and the next step promises under 0.03 eV, or once they are under 0.35 eV/Å and two steps have gained under 0.03 eV.", "check_against_measurements": {"summary": "This method failed its comparison with measurements on such contacts. Against published barriers of 12 compound contacts on Si and Ge, half of them sputtered nitrides and most with one reading, it was 0.30 eV off (root mean square). The difference between two contacts was 0.36 eV off, which is worse than the 0.26 eV of predicting none, and had the right sign in only 7 of 18 pairs that differ by 0.2 eV or more. Three of the nitrides, including the worst miss, had an amorphous layer at the interface, which the calculation lacks, but it fails without them too. SiGe and interface energies are unchecked. So these values are this method's, and aren't known to be a real contact's.", "properties": {}}, "notes": ["every interface is clean and at 0 K; the search lets the outer 3 to 4 Å of each crystal mix, which for a reactive metal can take up most or all of the contact, as that may be only 11 Å thick", "the search is short and can miss the lowest arrangement, and the barriers have no image lowering or band bending", "the k-mesh is shifted to leave out the zone's centre, so states at a band's very edge aren't sampled; a negative barrier means that the Fermi level lies in the band, and its size is rough", "VASP supplied the band edges' small steps from the k-mesh to the true extrema, and the spin–orbit shift"], "caution": "Some of these results are doubtful; see the notes after them.", "electron_barrier_eV": 0.57, "hole_barrier_eV": 0.55, "hse06_band_gap_eV": 1.12, "interface_energy_J_per_m2": -0.9, "interface_energy_with_no_reservoir_J_per_m2": -0.66, "values_are": "means over the cells", "cells_without_a_result": 0, "barrier_standard_error_eV": 0.08, "barrier_standard_error_is": "from the 0.14 eV by which such a contact's cells usually scatter", "chemical_potentials_against_the_elements_eV": {"Si": 0.0, "V": -0.49, "Pd": -0.16}, "cells": [{"contact_face": "(110)", "contact_strains_percent": [0.2, -0.7], "area_angstrom2": 41.8, "formula": "Pd34Si56V9", "electron_barrier_eV": 0.54, "hole_barrier_eV": 0.58, "interface_energy_J_per_m2": -0.75, "rough_electron_barriers_at_the_semiconductors_upper_and_lower_faces_from_the_field_in_its_middle_eV": [0.64, 0.45], "depth_of_the_deepest_atom_whose_bonding_differs_from_the_bulks_angstrom": 3.9, "k_mesh": [6, 4, 1], "largest_force_eV_per_angstrom": 0.075, "relaxation_settled": true, "thickest_mixed_layer_angstrom": 5.0, "contact_atoms": 43, "contact_atoms_over_3.6_angstrom_from_the_semiconductors": 13, "structure_from_the_learned_potential": {"lattice_angstrom": [[0.0, 5.44, 0.0], [-7.693, 0.0, 0.0], [-1.97, 0.774, 40.204]], "species": ["Pd", "Pd", "Pd", "Pd", "Si", "Si", "V", "Pd", "V", "Pd", "Pd", "Pd", "Pd", "Si", "Si", "Si", "Si", "Si", "Pd", "Pd", "Pd", "Si", "Si", "Si", "Si", "Si", "Si", "Si", "Si", "Si", "Si", "Si", "Si", "Si", "Si", "Si", "Si", "Si", "Si", "Si", "Si", "Si", "Si", "Si", "Si", "Si", "Si", "Si", "Si", "Si", "Si", "Si", "Si", "Si", "Si", "Si", "Si", "Si", "Si", "Si", "Si", "Si", "Si", "Si", "Si", "Si", "Pd", "Pd", "Si", "V", "Si", "Pd", "Pd", "Si", "Si", "Pd", "Pd", "Pd", "Pd", "V", "V", "Pd", "Pd", "Pd", "Pd", "Pd", "Pd", "V", "V", "Pd", "Pd", "Pd", "Pd", "Pd", "Pd", "V", "V", "Pd", "Pd"], "cartesian_positions_angstrom": [[-5.846, -0.152, -15.6], [-1.773, -0.197, -15.684], [-1.986, 2.518, -15.512], [-5.565, 2.56, -15.466], [-3.731, 1.208, -14.407], [0.139, 1.132, -14.46], [0.045, 3.729, -14.286], [-3.877, 4.289, -14.131], [-6.203, 4.782, -12.932], [-2.286, 2.757, -12.702], [-6.775, 1.883, -12.157], [-1.508, 0.116, -13.024], [-4.057, 0.88, -11.822], [-4.568, 3.26, -11.868], [-0.396, 3.826, -11.746], [-1.664, 1.276, -10.99], [-5.545, 1.652, -9.966], [-4.86, 4.755, -9.996], [-2.399, 4.412, -10.333], [-7.259, 5.262, -10.006], [-0.222, 2.525, -9.498], [-1.584, 0.542, -8.656], [-5.78, 2.72, -7.806], [-3.858, 4.109, -7.882], [-1.951, 2.695, -7.637], [-7.756, 4.248, -7.714], [-5.76, 1.378, -5.824], [-1.934, 1.346, -5.715], [-3.853, -0.023, -5.842], [0.018, 0.034, -5.717], [-3.846, 4.08, -3.846], [0.0, 4.08, -3.846], [-1.923, 2.72, -3.846], [-5.77, 2.72, -3.846], [-1.923, 1.36, -1.923], [-5.77, 1.36, -1.923], [0.0, 0.0, -1.923], [-3.846, 0.0, -1.923], [0.0, 4.08, 0.0], [-3.846, 4.08, 0.0], [-5.77, 2.72, 0.0], [-1.923, 2.72, 0.0], [-5.77, 1.36, 1.923], [-1.923, 1.36, 1.923], [-3.846, 0.0, 1.923], [0.0, 0.0, 1.923], [-3.846, 4.08, 3.846], [0.0, 4.08, 3.846], [-1.923, 2.72, 3.846], [-5.77, 2.72, 3.846], [-1.922, 1.357, 5.768], [-5.777, 1.356, 5.768], [-0.005, -0.01, 5.784], [-3.85, 0.0, 5.773], [-3.853, 4.061, 7.687], [-1.927, 2.711, 7.692], [-5.78, 2.711, 7.691], [-7.699, 4.079, 7.723], [-3.857, -0.0, 9.598], [-1.936, 1.36, 9.624], [-5.775, 1.361, 9.623], [-7.702, 0.012, 9.657], [-3.86, 4.073, 11.515], [-1.93, 2.685, 11.572], [-5.786, 2.684, 11.572], [-0.011, 4.074, 11.589], [-1.565, 1.071, 13.25], [-6.14, 1.094, 13.271], [-3.853, 0.029, 13.514], [-3.848, 2.691, 13.612], [-7.696, 4.74, 13.873], [-2.097, 4.406, 14.847], [-5.607, 4.469, 14.921], [-1.933, 2.047, 15.372], [-5.75, 2.097, 15.372], [-7.682, 0.62, 16.046], [-3.816, 0.642, 16.208], [-7.688, 3.317, 16.308], [-3.841, 3.279, 16.508], [-5.755, 4.656, 17.815], [-1.899, 1.932, 17.908], [-1.899, 4.703, 17.749], [-5.797, 1.856, 17.752], [-3.872, 3.295, 19.164], [-7.688, 0.568, 19.098], [-3.844, 0.571, 19.088], [-7.659, 3.298, 19.106], [-5.762, 1.914, 20.523], [-1.913, 4.629, 20.435], [-1.913, 1.962, 20.501], [-5.767, 4.684, 20.501], [-3.806, 0.564, 21.834], [-7.648, 3.29, 21.87], [-3.883, 3.293, 21.899], [-7.72, 0.564, 21.854], [-5.768, 4.698, 23.238], [-1.913, 1.988, 23.144], [-1.898, 4.56, 23.216], [-5.778, 1.871, 23.207]]}, "structure_relaxed_in_r2scan": {"lattice_angstrom": [[0.0, 5.44, 0.0], [-7.693, 0.0, 0.0], [-2.166, 0.835, 40.214]], "species": ["Pd", "Pd", "Pd", "Pd", "Si", "Si", "V", "Pd", "V", "Pd", "Pd", "Pd", "Pd", "Si", "Si", "Si", "Si", "Si", "Pd", "Pd", "Pd", "Si", "Si", "Si", "Si", "Si", "Si", "Si", "Si", "Si", "Si", "Si", "Si", "Si", "Si", "Si", "Si", "Si", "Si", "Si", "Si", "Si", "Si", "Si", "Si", "Si", "Si", "Si", "Si", "Si", "Si", "Si", "Si", "Si", "Si", "Si", "Si", "Si", "Si", "Si", "Si", "Si", "Si", "Si", "Si", "Si", "Pd", "Pd", "Si", "V", "Si", "Pd", "Pd", "Si", "Si", "Pd", "Pd", "Pd", "Pd", "V", "V", "Pd", "Pd", "Pd", "Pd", "Pd", "Pd", "V", "V", "Pd", "Pd", "Pd", "Pd", "Pd", "Pd", "V", "V", "Pd", "Pd"], "cartesian_positions_angstrom": [[-5.683, -0.179, -15.703], [-1.578, -0.274, -15.758], [-1.7, 2.45, -15.55], [-5.369, 2.523, -15.472], [-3.497, 1.306, -14.457], [0.31, 1.22, -14.584], [0.277, 3.914, -14.329], [-3.725, 4.389, -14.186], [-6.01, 5.208, -12.944], [-1.968, 2.898, -12.808], [-5.97, 2.364, -12.708], [-1.334, 0.213, -13.134], [-3.746, 1.12, -11.774], [-4.135, 3.677, -11.866], [-0.0, 3.842, -11.829], [-1.366, 1.377, -11.121], [-5.505, 1.69, -10.172], [-4.57, 4.962, -9.908], [-2.133, 4.55, -10.533], [-7.105, 5.284, -10.013], [-0.027, 2.575, -9.542], [-1.424, 0.62, -8.766], [-5.772, 2.696, -7.868], [-3.889, 4.077, -7.805], [-1.938, 2.701, -7.656], [-7.786, 4.272, -7.722], [-5.777, 1.386, -5.853], [-1.94, 1.361, -5.731], [-3.864, -0.018, -5.82], [0.009, 0.022, -5.718], [-3.846, 4.08, -3.846], [0.0, 4.08, -3.846], [-1.923, 2.72, -3.846], [-5.77, 2.72, -3.846], [-1.923, 1.36, -1.923], [-5.77, 1.36, -1.923], [0.0, 0.0, -1.923], [-3.846, 0.0, -1.923], [0.0, 4.08, 0.0], [-3.846, 4.08, 0.0], [-5.77, 2.72, 0.0], [-1.923, 2.72, 0.0], [-5.77, 1.36, 1.923], [-1.923, 1.36, 1.923], [-3.846, 0.0, 1.923], [0.0, 0.0, 1.923], [-3.846, 4.08, 3.846], [0.0, 4.08, 3.846], [-1.923, 2.72, 3.846], [-5.77, 2.72, 3.846], [-1.919, 1.362, 5.771], [-5.772, 1.36, 5.771], [0.0, -0.007, 5.785], [-3.845, 0.005, 5.772], [-3.845, 4.077, 7.692], [-1.921, 2.718, 7.694], [-5.768, 2.719, 7.693], [-7.692, 4.084, 7.728], [-3.846, 0.018, 9.602], [-1.926, 1.385, 9.636], [-5.765, 1.386, 9.635], [-7.691, 0.036, 9.647], [-3.848, 4.065, 11.503], [-1.905, 2.706, 11.585], [-5.791, 2.699, 11.591], [0.003, 4.136, 11.602], [-1.522, 1.015, 13.174], [-6.161, 1.02, 13.192], [-3.84, 0.003, 13.474], [-3.841, 2.544, 13.656], [-7.691, 4.693, 13.965], [-2.115, 4.391, 14.833], [-5.568, 4.423, 14.874], [-1.926, 2.014, 15.318], [-5.734, 2.05, 15.326], [-7.649, 0.602, 16.019], [-3.817, 0.608, 16.162], [-7.665, 3.3, 16.266], [-3.829, 3.231, 16.474], [-5.745, 4.626, 17.759], [-1.887, 1.92, 17.837], [-1.902, 4.678, 17.722], [-5.792, 1.844, 17.726], [-3.864, 3.281, 19.126], [-7.685, 0.554, 19.047], [-3.842, 0.557, 19.036], [-7.661, 3.286, 19.064], [-5.758, 1.9, 20.49], [-1.915, 4.635, 20.378], [-1.905, 1.944, 20.445], [-5.762, 4.664, 20.444], [-3.808, 0.548, 21.778], [-7.638, 3.273, 21.832], [-3.878, 3.277, 21.85], [-7.704, 0.547, 21.789], [-5.77, 4.696, 23.189], [-1.926, 1.939, 23.02], [-1.881, 4.52, 23.18], [-5.777, 1.878, 23.188]]}}, {"contact_face": "(001)", "contact_strains_percent": [6.2, 0.2], "area_angstrom2": 62.8, "formula": "Pd47Si75V12", "electron_barrier_eV": 0.6, "hole_barrier_eV": 0.52, "interface_energy_J_per_m2": -1.1, "rough_electron_barriers_at_the_semiconductors_upper_and_lower_faces_from_the_field_in_its_middle_eV": [0.5, 0.7], "depth_of_the_deepest_atom_whose_bonding_differs_from_the_bulks_angstrom": 5.8, "k_mesh": [6, 2, 1], "largest_force_eV_per_angstrom": 0.06, "relaxation_settled": true, "thickest_mixed_layer_angstrom": 6.3, "contact_atoms": 59, "contact_atoms_over_3.6_angstrom_from_the_semiconductors": 14, "structure_from_the_learned_potential": {"lattice_angstrom": [[0.0, 5.44, 0.0], [-11.539, 0.0, 0.0], [-2.457, -2.016, 35.817]], "species": ["V", "V", "V", "Pd", "Pd", "V", "Pd", "Pd", "Si", "Si", "Si", "Si", "Pd", "Pd", "Pd", "Si", "Pd", "Pd", "Pd", "Pd", "Si", "Pd", "Pd", "Pd", "Si", "Si", "Si", "Si", "Si", "Si", "Si", "Si", "Si", "Si", "Si", "Si", "Si", "Si", "Si", "Si", "Si", "Si", "Si", "Si", "Si", "Si", "Si", "Si", "Si", "Si", "Si", "Si", "Si", "Si", "Si", "Si", "Si", "Si", "Si", "Si", "Si", "Si", "Si", "Si", "Si", "Si", "Si", "Si", "Si", "Si", "Si", "Si", "Si", "Si", "Si", "Si", "Si", "Si", "Si", "Si", "Pd", "Si", "Si", "Si", "Si", "Si", "Si", "Pd", "Pd", "Si", "Pd", "Pd", "Pd", "Pd", "Pd", "Pd", "Si", "Si", "Si", "Si", "Si", "Pd", "Pd", "Pd", "Pd", "V", "V", "V", "V", "Si", "Pd", "Pd", "Pd", "Pd", "Pd", "Pd", "Pd", "Pd", "V", "V", "V", "V", "Pd", "Pd", "Pd", "Pd", "Pd", "Pd", "Pd", "Pd", "Pd", "Pd", "Pd", "Pd"], "cartesian_positions_angstrom": [[-4.968, 0.334, -15.638], [-1.877, 3.094, -14.752], [-7.769, 3.842, -14.862], [-5.135, 3.049, -15.142], [-7.244, 1.099, -14.834], [-9.729, 0.131, -14.632], [-10.393, 3.02, -14.494], [-2.506, 0.3, -14.418], [-0.337, 1.154, -14.138], [-8.563, 2.152, -13.19], [-5.772, 4.859, -13.48], [-4.179, 1.561, -13.389], [-0.711, 4.48, -12.879], [-6.234, 2.578, -12.486], [-3.612, 3.887, -12.821], [-9.96, 4.184, -12.399], [-7.918, -0.06, -12.422], [-1.671, 1.792, -12.198], [-10.436, 1.187, -11.962], [-8.419, 3.085, -10.874], [-2.096, 3.79, -10.946], [-5.619, 5.056, -10.982], [-4.056, 1.916, -10.836], [-11.296, 3.456, -10.458], [-6.343, 1.809, -10.007], [-3.584, 5.158, -9.755], [-11.505, 0.242, -9.727], [-7.737, 5.188, -9.7], [-9.442, 1.381, -9.546], [-1.937, 1.515, -9.607], [-5.801, 2.688, -7.791], [-11.51, 4.108, -7.786], [-3.865, 4.062, -7.691], [-9.586, 2.738, -7.632], [-7.666, 4.087, -7.632], [-1.914, 2.762, -7.627], [-1.912, 1.344, -5.758], [-9.62, 1.354, -5.74], [-5.764, 1.376, -5.81], [0.012, -0.008, -5.792], [-7.682, 0.028, -5.744], [-3.858, 0.002, -5.78], [0.0, 4.08, -3.846], [-7.693, 4.08, -3.846], [-3.846, 4.08, -3.846], [-9.616, 2.72, -3.846], [-5.77, 2.72, -3.846], [-1.923, 2.72, -3.846], [-9.616, 1.36, -1.923], [-5.77, 1.36, -1.923], [-1.923, 1.36, -1.923], [-7.693, 0.0, -1.923], [-3.846, 0.0, -1.923], [0.0, 0.0, -1.923], [-7.693, 4.08, 0.0], [-3.846, 4.08, 0.0], [0.0, 4.08, 0.0], [-5.77, 2.72, 0.0], [-1.923, 2.72, 0.0], [-9.616, 2.72, 0.0], [-5.77, 1.36, 1.923], [-1.923, 1.36, 1.923], [-9.616, 1.36, 1.923], [-3.846, 0.0, 1.923], [0.0, 0.0, 1.923], [-7.693, 0.0, 1.923], [-3.846, 4.08, 3.846], [0.0, 4.08, 3.846], [-7.693, 4.08, 3.846], [-1.923, 2.72, 3.846], [-9.616, 2.72, 3.846], [-5.77, 2.72, 3.846], [-1.89, 1.286, 5.818], [-9.658, 1.361, 5.717], [-5.764, 1.439, 5.826], [0.134, -0.187, 5.916], [-7.696, 0.081, 5.765], [-3.863, 0.021, 5.76], [-10.038, 3.269, 7.006], [-5.884, 2.904, 7.73], [-1.162, 5.132, 7.942], [-3.816, 4.253, 7.79], [-7.828, 4.328, 7.809], [-2.309, 2.352, 7.905], [-0.146, 3.023, 8.76], [-10.647, 0.793, 8.757], [-9.086, 2.866, 9.281], [-3.645, 0.722, 9.434], [-8.338, 0.567, 9.567], [-6.02, 1.347, 9.558], [-0.961, 1.282, 10.311], [-10.542, 4.475, 10.347], [-4.676, 3.446, 10.01], [-1.788, 4.013, 10.569], [-6.311, 5.193, 11.444], [-8.626, 2.736, 11.646], [-3.291, 2.347, 11.598], [-3.631, 5.143, 11.67], [-8.832, 5.305, 12.021], [-6.192, 2.513, 11.854], [0.079, 5.394, 12.374], [0.143, 2.831, 12.384], [-1.91, 1.025, 13.013], [-4.672, 1.125, 13.316], [-7.426, 1.153, 13.568], [-4.692, 3.794, 13.442], [-2.16, 3.79, 13.295], [-9.985, 1.067, 14.0], [-7.324, 3.892, 13.768], [-9.964, 3.817, 14.08], [-0.472, 2.455, 15.039], [-8.537, 5.211, 15.767], [-5.842, 2.457, 15.491], [-3.139, 5.163, 15.262], [-0.445, 5.128, 14.986], [-8.582, 2.489, 15.732], [-5.822, 5.176, 15.478], [-3.151, 2.47, 15.269], [-4.332, 3.811, 17.255], [-1.636, 1.066, 17.218], [-10.599, 3.854, 16.932], [-7.05, 1.113, 17.595], [-1.682, 3.822, 17.144], [-10.642, 1.083, 16.834], [-6.975, 3.797, 17.496], [-4.21, 1.1, 17.315], [-2.834, 2.476, 19.433], [-0.116, 5.154, 19.032], [-9.041, 2.478, 18.65], [-5.539, 5.183, 19.237], [-2.841, 5.168, 19.266], [-0.171, 2.442, 18.936], [-8.976, 5.199, 18.537], [-5.53, 2.394, 19.208]]}, "structure_relaxed_in_r2scan": {"lattice_angstrom": [[0.0, 5.44, 0.0], [-11.539, 0.0, 0.0], [-2.339, -2.218, 35.898]], "species": ["V", "V", "V", "Pd", "Pd", "V", "Pd", "Pd", "Si", "Si", "Si", "Si", "Pd", "Pd", "Pd", "Si", "Pd", "Pd", "Pd", "Pd", "Si", "Pd", "Pd", "Pd", "Si", "Si", "Si", "Si", "Si", "Si", "Si", "Si", "Si", "Si", "Si", "Si", "Si", "Si", "Si", "Si", "Si", "Si", "Si", "Si", "Si", "Si", "Si", "Si", "Si", "Si", "Si", "Si", "Si", "Si", "Si", "Si", "Si", "Si", "Si", "Si", "Si", "Si", "Si", "Si", "Si", "Si", "Si", "Si", "Si", "Si", "Si", "Si", "Si", "Si", "Si", "Si", "Si", "Si", "Si", "Si", "Pd", "Si", "Si", "Si", "Si", "Si", "Si", "Pd", "Pd", "Si", "Pd", "Pd", "Pd", "Pd", "Pd", "Pd", "Si", "Si", "Si", "Si", "Si", "Pd", "Pd", "Pd", "Pd", "V", "V", "V", "V", "Si", "Pd", "Pd", "Pd", "Pd", "Pd", "Pd", "Pd", "Pd", "V", "V", "V", "V", "Pd", "Pd", "Pd", "Pd", "Pd", "Pd", "Pd", "Pd", "Pd", "Pd", "Pd", "Pd"], "cartesian_positions_angstrom": [[-5.007, 0.364, -15.62], [-1.858, 3.115, -14.762], [-7.835, 3.923, -14.732], [-5.128, 3.089, -15.109], [-7.251, 1.16, -14.834], [-9.773, 0.201, -14.627], [-10.488, 3.065, -14.627], [-2.497, 0.29, -14.389], [-0.366, 1.197, -14.128], [-8.676, 2.141, -13.252], [-5.754, 4.895, -13.446], [-4.134, 1.633, -13.412], [-0.668, 4.489, -12.871], [-6.213, 2.572, -12.535], [-3.586, 3.906, -12.753], [-9.862, 4.215, -12.546], [-7.867, 0.07, -12.368], [-1.674, 1.81, -12.187], [-10.442, 1.119, -11.857], [-8.36, 3.099, -10.946], [-1.986, 3.784, -10.913], [-5.639, 4.93, -10.928], [-4.103, 1.824, -10.881], [-11.149, 3.548, -10.485], [-6.376, 1.758, -10.036], [-3.56, 5.111, -9.763], [-11.496, 0.281, -9.661], [-7.774, 5.16, -9.663], [-9.392, 1.431, -9.555], [-1.971, 1.483, -9.63], [-5.806, 2.654, -7.804], [-11.515, 4.112, -7.774], [-3.895, 4.054, -7.689], [-9.599, 2.734, -7.618], [-7.668, 4.062, -7.604], [-1.93, 2.764, -7.664], [-1.92, 1.351, -5.774], [-9.627, 1.344, -5.736], [-5.766, 1.373, -5.808], [0.003, -0.008, -5.79], [-7.68, 0.022, -5.738], [-3.862, -0.002, -5.782], [0.0, 4.08, -3.846], [-7.693, 4.08, -3.846], [-3.846, 4.08, -3.846], [-9.616, 2.72, -3.846], [-5.77, 2.72, -3.846], [-1.923, 2.72, -3.846], [-9.616, 1.36, -1.923], [-5.77, 1.36, -1.923], [-1.923, 1.36, -1.923], [-7.693, 0.0, -1.923], [-3.846, 0.0, -1.923], [0.0, 0.0, -1.923], [-7.693, 4.08, 0.0], [-3.846, 4.08, 0.0], [0.0, 4.08, 0.0], [-5.77, 2.72, 0.0], [-1.923, 2.72, 0.0], [-9.616, 2.72, 0.0], [-5.77, 1.36, 1.923], [-1.923, 1.36, 1.923], [-9.616, 1.36, 1.923], [-3.846, 0.0, 1.923], [0.0, 0.0, 1.923], [-7.693, 0.0, 1.923], [-3.846, 4.08, 3.846], [0.0, 4.08, 3.846], [-7.693, 4.08, 3.846], [-1.923, 2.72, 3.846], [-9.616, 2.72, 3.846], [-5.77, 2.72, 3.846], [-1.95, 1.427, 5.747], [-9.603, 1.343, 5.742], [-5.788, 1.405, 5.808], [-0.01, 0.026, 5.755], [-7.677, 0.002, 5.782], [-3.879, 0.027, 5.78], [-9.503, 2.774, 7.604], [-5.878, 2.765, 7.759], [-1.756, 5.631, 7.826], [-3.866, 4.106, 7.754], [-7.704, 4.253, 7.81], [-1.928, 2.733, 7.802], [0.074, 4.015, 7.698], [-11.55, 0.38, 9.442], [-9.722, 1.746, 9.687], [-3.845, 0.273, 9.607], [-8.025, 0.13, 9.813], [-5.997, 1.179, 9.629], [-1.709, 1.892, 10.095], [-10.233, 4.075, 10.289], [-4.478, 3.029, 9.93], [-1.43, 4.456, 10.839], [-5.952, 4.799, 11.552], [-8.401, 2.428, 11.605], [-3.312, 2.305, 11.858], [-3.542, 4.862, 11.837], [-8.67, 4.901, 12.11], [-5.981, 2.328, 11.974], [0.301, 5.035, 12.419], [0.331, 2.564, 12.35], [-1.723, 0.858, 12.943], [-4.506, 0.911, 13.458], [-7.26, 0.857, 13.552], [-4.565, 3.59, 13.694], [-1.949, 3.607, 13.427], [-9.849, 0.8, 13.98], [-7.167, 3.628, 13.827], [-9.845, 3.534, 14.166], [-0.319, 2.24, 15.062], [-8.442, 4.993, 15.802], [-5.724, 2.22, 15.585], [-2.991, 4.975, 15.355], [-0.281, 4.939, 15.03], [-8.464, 2.265, 15.747], [-5.704, 4.966, 15.588], [-3.006, 2.26, 15.382], [-4.214, 3.61, 17.363], [-1.502, 0.905, 17.332], [-10.449, 3.639, 17.036], [-6.964, 0.932, 17.668], [-1.506, 3.637, 17.202], [-10.513, 0.905, 16.927], [-6.882, 3.597, 17.548], [-4.131, 0.882, 17.399], [-2.736, 2.256, 19.354], [-0.002, 4.98, 19.086], [-8.916, 2.27, 18.768], [-5.477, 4.998, 19.34], [-2.77, 4.925, 19.318], [-0.021, 2.284, 19.045], [-8.86, 5.013, 18.631], [-5.446, 2.22, 19.297]]}}, {"contact_face": "(001)", "contact_strains_percent": [0.2, -5.6], "area_angstrom2": 83.7, "formula": "Pd70Si109V18", "electron_barrier_eV": 0.58, "hole_barrier_eV": 0.54, "interface_energy_J_per_m2": -0.83, "depth_of_the_deepest_atom_whose_bonding_differs_from_the_bulks_angstrom": 5.8, "k_mesh": [4, 4, 1], "largest_force_eV_per_angstrom": 0.1, "relaxation_settled": true, "thickest_mixed_layer_angstrom": 4.8, "contact_atoms": 88, "contact_atoms_over_3.6_angstrom_from_the_semiconductors": 39, "structure_from_the_learned_potential": {"lattice_angstrom": [[7.693, 0.0, 0.0], [0.0, 10.879, 0.0], [-3.775, -0.709, 39.918]], "species": ["V", "V", "V", "V", "V", "V", "Pd", "Pd", "Pd", "Pd", "Pd", "Pd", "Pd", "Si", "Si", "Pd", "Pd", "Pd", "Pd", "Pd", "Pd", "Pd", "Pd", "Pd", "Si", "Si", "Si", "Si", "Si", "Pd", "Pd", "Si", "Pd", "Pd", "Si", "Si", "Si", "Si", "Si", "Si", "Si", "Si", "Si", "Si", "Si", "Si", "Si", "Si", "Si", "Si", "Si", "Si", "Si", "Si", "Si", "Si", "Si", "Si", "Si", "Si", "Si", "Si", "Si", "Si", "Si", "Si", "Si", "Si", "Si", "Si", "Si", "Si", "Si", "Si", "Si", "Si", "Si", "Si", "Si", "Si", "Si", "Si", "Si", "Si", "Si", "Si", "Si", "Si", "Si", "Si", "Si", "Si", "Si", "Si", "Si", "Si", "Si", "Si", "Si", "Si", "Si", "Si", "Si", "Si", "Si", "Si", "Si", "Si", "Si", "Si", "Si", "Si", "Si", "Si", "Si", "Si", "Si", "Si", "Si", "Si", "Si", "Si", "Pd", "Si", "Si", "Si", "Si", "Pd", "Si", "Pd", "Si", "Pd", "Pd", "Pd", "Pd", "Pd", "Pd", "Pd", "Pd", "Pd", "Pd", "Pd", "Si", "Si", "Si", "Si", "Si", "Si", "Si", "Pd", "Pd", "Pd", "Pd", "Pd", "Pd", "V", "V", "V", "V", "V", "V", "Pd", "Pd", "Pd", "Pd", "Pd", "Pd", "Pd", "Pd", "Pd", "Pd", "Pd", "Pd", "Pd", "Pd", "Pd", "Pd", "Pd", "Pd", "V", "V", "V", "V", "V", "V", "Pd", "Pd", "Pd", "Pd", "Pd", "Pd", "Pd", "Pd", "Pd", "Pd", "Pd", "Pd"], "cartesian_positions_angstrom": [[7.697, 7.684, -17.778], [3.859, 7.699, -17.765], [3.855, 0.399, -17.488], [0.014, 0.408, -17.494], [7.693, 4.068, -17.497], [3.862, 4.046, -17.467], [1.92, 9.394, -17.436], [1.998, 5.856, -17.434], [5.715, 5.886, -17.424], [5.797, 9.432, -17.383], [1.88, 2.343, -17.262], [5.855, 2.268, -17.241], [0.012, 6.132, -15.707], [1.912, 7.69, -15.662], [5.794, 7.707, -15.613], [3.851, 6.322, -15.514], [1.857, 0.323, -15.463], [3.836, 9.162, -15.425], [3.873, 2.152, -15.341], [7.712, 9.074, -15.348], [5.839, 0.254, -15.267], [0.018, 2.37, -15.088], [5.587, 4.213, -15.041], [2.149, 4.19, -15.029], [0.016, 4.528, -13.821], [3.919, 0.154, -13.756], [2.032, 2.056, -13.742], [5.718, 2.135, -13.741], [7.665, 0.133, -13.718], [1.519, 6.45, -13.474], [6.221, 6.504, -13.457], [3.88, 5.215, -13.403], [1.924, 9.629, -13.212], [3.866, 7.634, -12.913], [3.986, 9.77, -11.735], [5.88, 8.138, -11.707], [7.681, 9.663, -11.656], [1.783, 7.896, -11.637], [7.701, 4.058, -11.509], [1.937, 2.717, -11.481], [5.774, 2.713, -11.463], [3.858, 4.054, -11.385], [5.798, 6.894, -9.667], [3.84, 10.838, -9.646], [0.012, 10.859, -9.63], [7.686, 5.483, -9.626], [1.932, 1.32, -9.615], [5.77, 1.304, -9.605], [3.879, 5.517, -9.575], [1.923, 6.824, -9.568], [5.77, 2.717, -7.706], [1.935, 2.731, -7.714], [7.693, 4.084, -7.719], [3.857, 9.504, -7.704], [7.697, 9.526, -7.688], [3.861, 4.102, -7.69], [5.786, 8.165, -7.69], [1.92, 8.177, -7.661], [5.776, 6.799, -5.771], [5.772, 1.366, -5.774], [1.924, 6.791, -5.761], [1.93, 1.372, -5.78], [0.004, 0.013, -5.77], [-0.001, 5.43, -5.777], [3.849, 0.003, -5.782], [3.853, 5.441, -5.76], [0.0, 9.519, -3.846], [0.0, 4.08, -3.846], [3.846, 9.519, -3.846], [3.846, 4.08, -3.846], [1.923, 2.72, -3.846], [1.923, 8.159, -3.846], [5.77, 2.72, -3.846], [5.77, 8.159, -3.846], [1.923, 1.36, -1.923], [1.923, 6.8, -1.923], [5.77, 1.36, -1.923], [5.77, 6.8, -1.923], [3.846, 5.44, -1.923], [3.846, 0.0, -1.923], [0.0, 5.44, -1.923], [0.0, 0.0, -1.923], [3.846, 4.08, 0.0], [3.846, 9.519, 0.0], [0.0, 4.08, 0.0], [0.0, 9.519, 0.0], [5.77, 8.159, 0.0], [5.77, 2.72, 0.0], [1.923, 8.159, 0.0], [1.923, 2.72, 0.0], [5.77, 6.8, 1.923], [5.77, 1.36, 1.923], [1.923, 6.8, 1.923], [1.923, 1.36, 1.923], [0.0, 0.0, 1.923], [0.0, 5.44, 1.923], [3.846, 0.0, 1.923], [3.846, 5.44, 1.923], [0.0, 9.519, 3.846], [0.0, 4.08, 3.846], [3.846, 9.519, 3.846], [3.846, 4.08, 3.846], [1.923, 2.72, 3.846], [1.923, 8.159, 3.846], [5.77, 2.72, 3.846], [5.77, 8.159, 3.846], [1.935, 1.391, 5.768], [1.898, 6.671, 5.637], [5.788, 1.409, 5.87], [5.783, 6.83, 5.8], [3.878, 5.406, 5.753], [3.861, 0.044, 5.746], [-0.059, 5.398, 5.817], [0.014, 0.032, 5.775], [3.829, 9.497, 7.618], [1.958, 8.0, 7.516], [1.941, 2.922, 7.55], [3.932, 4.119, 7.842], [5.876, 8.308, 7.747], [5.807, 2.701, 7.902], [7.681, 4.202, 7.881], [7.877, 9.532, 7.697], [4.143, 6.576, 8.002], [2.041, 6.439, 9.392], [3.292, 10.617, 9.62], [5.897, 6.44, 9.657], [2.026, 1.898, 9.604], [-0.343, 2.365, 10.018], [1.39, 8.524, 10.439], [4.464, 2.021, 10.03], [6.188, 0.34, 10.241], [0.152, 5.174, 10.096], [6.632, 8.702, 10.143], [0.796, 10.692, 9.652], [3.907, 5.067, 10.234], [3.813, 8.242, 10.43], [1.997, 3.35, 11.542], [4.416, 10.643, 11.782], [2.034, 6.678, 12.031], [5.916, 3.67, 12.032], [5.614, 6.733, 12.039], [7.466, 10.436, 12.202], [0.071, 1.998, 12.46], [-0.037, 8.025, 12.505], [3.936, 2.087, 12.464], [2.091, 10.766, 12.784], [0.066, 5.19, 12.638], [3.87, 4.927, 12.678], [3.911, 8.514, 12.799], [5.824, 1.245, 13.903], [1.858, 8.724, 14.126], [2.003, 1.941, 14.058], [5.931, 8.897, 14.082], [1.96, 4.791, 14.175], [5.829, 5.223, 14.329], [3.774, 10.667, 14.552], [-0.156, 3.297, 14.577], [3.81, 6.827, 14.551], [4.153, 3.283, 14.598], [0.143, 6.804, 14.592], [0.237, 10.813, 14.681], [0.084, 1.556, 16.478], [0.099, 8.811, 16.328], [0.073, 5.106, 16.491], [3.93, 1.521, 16.416], [3.907, 8.797, 16.307], [3.934, 5.122, 16.471], [2.011, 3.319, 16.506], [2.013, 10.624, 16.517], [2.0, 6.925, 16.397], [5.851, 3.308, 16.524], [5.856, 10.61, 16.36], [5.85, 7.003, 16.388], [0.096, 3.291, 18.514], [0.051, 10.613, 18.451], [0.078, 7.005, 18.39], [3.919, 3.288, 18.483], [3.967, 10.602, 18.437], [3.928, 7.005, 18.392], [5.848, 5.158, 18.427], [5.844, 1.487, 18.496], [5.852, 8.821, 18.375], [2.004, 5.12, 18.437], [2.018, 1.535, 18.497], [2.004, 8.788, 18.401], [5.847, 3.32, 20.456], [5.858, 10.611, 20.512], [5.853, 6.969, 20.344], [2.014, 3.319, 20.497], [2.003, 10.602, 20.476], [2.005, 6.978, 20.356], [0.086, 5.148, 20.427], [0.089, 1.515, 20.603], [0.084, 8.804, 20.426], [3.926, 5.147, 20.43], [3.928, 1.504, 20.555], [3.929, 8.81, 20.428]]}, "structure_relaxed_in_r2scan": {"lattice_angstrom": [[7.693, 0.0, 0.0], [0.0, 10.879, 0.0], [-3.761, -0.709, 39.955]], "species": ["V", "V", "V", "V", "V", "V", "Pd", "Pd", "Pd", "Pd", "Pd", "Pd", "Pd", "Si", "Si", "Pd", "Pd", "Pd", "Pd", "Pd", "Pd", "Pd", "Pd", "Pd", "Si", "Si", "Si", "Si", "Si", "Pd", "Pd", "Si", "Pd", "Pd", "Si", "Si", "Si", "Si", "Si", "Si", "Si", "Si", "Si", "Si", "Si", "Si", "Si", "Si", "Si", "Si", "Si", "Si", "Si", "Si", "Si", "Si", "Si", "Si", "Si", "Si", "Si", "Si", "Si", "Si", "Si", "Si", "Si", "Si", "Si", "Si", "Si", "Si", "Si", "Si", "Si", "Si", "Si", "Si", "Si", "Si", "Si", "Si", "Si", "Si", "Si", "Si", "Si", "Si", "Si", "Si", "Si", "Si", "Si", "Si", "Si", "Si", "Si", "Si", "Si", "Si", "Si", "Si", "Si", "Si", "Si", "Si", "Si", "Si", "Si", "Si", "Si", "Si", "Si", "Si", "Si", "Si", "Si", "Si", "Si", "Si", "Si", "Si", "Pd", "Si", "Si", "Si", "Si", "Pd", "Si", "Pd", "Si", "Pd", "Pd", "Pd", "Pd", "Pd", "Pd", "Pd", "Pd", "Pd", "Pd", "Pd", "Si", "Si", "Si", "Si", "Si", "Si", "Si", "Pd", "Pd", "Pd", "Pd", "Pd", "Pd", "V", "V", "V", "V", "V", "V", "Pd", "Pd", "Pd", "Pd", "Pd", "Pd", "Pd", "Pd", "Pd", "Pd", "Pd", "Pd", "Pd", "Pd", "Pd", "Pd", "Pd", "Pd", "V", "V", "V", "V", "V", "V", "Pd", "Pd", "Pd", "Pd", "Pd", "Pd", "Pd", "Pd", "Pd", "Pd", "Pd", "Pd"], "cartesian_positions_angstrom": [[7.691, 7.646, -17.781], [3.873, 7.659, -17.784], [3.844, 0.374, -17.488], [0.024, 0.38, -17.514], [7.711, 4.027, -17.496], [3.86, 3.999, -17.471], [1.913, 9.366, -17.47], [1.987, 5.834, -17.468], [5.717, 5.819, -17.435], [5.804, 9.409, -17.434], [1.902, 2.276, -17.279], [5.833, 2.268, -17.232], [0.005, 6.099, -15.697], [1.913, 7.641, -15.718], [5.792, 7.691, -15.672], [3.85, 6.264, -15.519], [1.841, 0.276, -15.461], [3.82, 9.142, -15.466], [3.852, 2.106, -15.264], [7.738, 9.037, -15.347], [5.858, 0.224, -15.335], [0.006, 2.338, -15.057], [5.6, 4.174, -15.072], [2.072, 4.129, -15.207], [-0.001, 4.55, -13.778], [4.027, 0.076, -13.772], [1.99, 1.996, -13.735], [5.726, 2.082, -13.728], [7.61, 0.087, -13.723], [1.642, 6.347, -13.543], [6.164, 6.52, -13.497], [3.975, 5.329, -13.328], [1.975, 9.908, -13.013], [3.824, 7.788, -12.943], [4.107, 9.844, -11.699], [5.864, 8.118, -11.694], [7.627, 9.68, -11.656], [1.726, 7.901, -11.748], [7.703, 4.014, -11.49], [1.96, 2.711, -11.482], [5.769, 2.683, -11.45], [3.873, 4.063, -11.399], [5.793, 6.895, -9.666], [3.848, 10.832, -9.598], [0.004, 10.85, -9.619], [7.681, 5.48, -9.646], [1.936, 1.306, -9.616], [5.766, 1.301, -9.576], [3.858, 5.538, -9.596], [1.896, 6.864, -9.641], [5.767, 2.74, -7.706], [1.931, 2.732, -7.726], [7.696, 4.094, -7.728], [3.852, 9.484, -7.682], [7.693, 9.527, -7.68], [3.848, 4.118, -7.706], [5.789, 8.155, -7.684], [1.91, 8.164, -7.684], [5.776, 6.793, -5.767], [5.767, 1.373, -5.779], [1.92, 6.795, -5.769], [1.928, 1.376, -5.786], [0.002, 0.017, -5.768], [0.002, 5.429, -5.777], [3.846, 0.002, -5.778], [3.847, 5.44, -5.763], [0.0, 9.519, -3.846], [0.0, 4.08, -3.846], [3.846, 9.519, -3.846], [3.846, 4.08, -3.846], [1.923, 2.72, -3.846], [1.923, 8.159, -3.846], [5.77, 2.72, -3.846], [5.77, 8.159, -3.846], [1.923, 1.36, -1.923], [1.923, 6.8, -1.923], [5.77, 1.36, -1.923], [5.77, 6.8, -1.923], [3.846, 5.44, -1.923], [3.846, 0.0, -1.923], [0.0, 5.44, -1.923], [0.0, 0.0, -1.923], [3.846, 4.08, 0.0], [3.846, 9.519, 0.0], [0.0, 4.08, 0.0], [0.0, 9.519, 0.0], [5.77, 8.159, 0.0], [5.77, 2.72, 0.0], [1.923, 8.159, 0.0], [1.923, 2.72, 0.0], [5.77, 6.8, 1.923], [5.77, 1.36, 1.923], [1.923, 6.8, 1.923], [1.923, 1.36, 1.923], [0.0, 0.0, 1.923], [0.0, 5.44, 1.923], [3.846, 0.0, 1.923], [3.846, 5.44, 1.923], [0.0, 9.519, 3.846], [0.0, 4.08, 3.846], [3.846, 9.519, 3.846], [3.846, 4.08, 3.846], [1.923, 2.72, 3.846], [1.923, 8.159, 3.846], [5.77, 2.72, 3.846], [5.77, 8.159, 3.846], [1.904, 1.404, 5.78], [1.895, 6.691, 5.646], [5.779, 1.414, 5.883], [5.783, 6.819, 5.755], [3.879, 5.43, 5.729], [3.842, 0.064, 5.732], [-0.058, 5.392, 5.825], [-0.007, 0.017, 5.807], [3.801, 9.528, 7.603], [1.958, 7.988, 7.549], [1.911, 2.931, 7.574], [3.909, 4.125, 7.752], [5.796, 8.254, 7.678], [5.76, 2.697, 7.932], [7.641, 4.212, 7.897], [7.816, 9.437, 7.696], [4.044, 6.528, 8.093], [2.029, 6.393, 9.468], [3.337, 10.643, 9.613], [5.831, 6.407, 9.645], [2.086, 1.908, 9.631], [-0.306, 2.35, 10.043], [1.285, 8.494, 10.5], [4.528, 1.981, 10.067], [6.224, 0.334, 10.272], [0.1, 5.178, 10.126], [6.557, 8.732, 10.043], [0.819, 10.682, 9.599], [3.927, 4.932, 10.282], [3.746, 8.248, 10.45], [2.007, 3.287, 11.618], [4.448, 10.61, 11.8], [2.12, 6.548, 12.025], [5.988, 3.638, 12.053], [5.639, 6.715, 11.997], [7.572, 10.386, 12.168], [0.091, 1.935, 12.473], [0.029, 7.958, 12.551], [3.978, 2.043, 12.509], [2.163, 10.677, 12.851], [0.064, 5.219, 12.696], [3.925, 4.888, 12.721], [3.934, 8.462, 12.81], [5.872, 1.25, 13.924], [1.924, 8.665, 14.187], [2.014, 1.832, 14.113], [5.949, 8.819, 14.065], [1.979, 4.768, 14.186], [5.84, 5.22, 14.329], [3.871, 10.612, 14.583], [-0.119, 3.288, 14.575], [3.836, 6.783, 14.579], [4.145, 3.267, 14.618], [0.161, 6.765, 14.649], [0.225, 10.701, 14.671], [0.084, 1.518, 16.428], [0.125, 8.773, 16.353], [0.087, 5.065, 16.532], [3.97, 1.481, 16.416], [3.927, 8.752, 16.351], [3.952, 5.093, 16.517], [2.028, 3.279, 16.494], [2.036, 10.601, 16.491], [2.023, 6.888, 16.449], [5.867, 3.278, 16.522], [5.877, 10.555, 16.342], [5.869, 6.967, 16.413], [0.118, 3.215, 18.53], [0.072, 10.602, 18.46], [0.096, 6.978, 18.432], [3.929, 3.233, 18.509], [3.984, 10.583, 18.457], [3.946, 6.972, 18.44], [5.866, 5.118, 18.442], [5.86, 1.461, 18.492], [5.873, 8.783, 18.395], [2.022, 5.078, 18.449], [2.037, 1.485, 18.494], [2.023, 8.779, 18.417], [5.865, 3.279, 20.487], [5.871, 10.579, 20.528], [5.869, 6.932, 20.378], [2.028, 3.274, 20.526], [2.022, 10.583, 20.504], [2.019, 6.935, 20.39], [0.102, 5.092, 20.46], [0.102, 1.477, 20.651], [0.102, 8.79, 20.469], [3.939, 5.092, 20.483], [3.944, 1.476, 20.612], [3.939, 8.788, 20.461]]}}], "notes_on_the_results": {"notes": ["in all of its cells the two crystals have mixed, so the interface isn't abrupt: the barrier there is that of the mixed layer found, and not of the contact's own crystal and face, and the interface energy includes the heat of that reaction, as far as this thin cell and short search let it go", "the search could add or remove atoms at the chemical potentials given, as if from a reservoir, and the interface energy includes what that gained; had the two crystals been their only source, with pure elements left over, the same cells would give −0.66 J/m², or less if those elements reacted in turn"]}, "run_times": ["structure search with the learned potential PET-MAD, 3 runs (99 to 197 atoms): 520 to 633 s each on 16 vCPUs (AMD EPYC, Intel Xeon).", "r²SCAN relaxation in our DFT code, 3 runs (99 to 197 atoms): 243 to 810 s each on 16 vCPUs (AMD EPYC).", "r²SCAN single point in our DFT code (99 atoms): 404 s on 16 vCPUs (AMD EPYC).", "r²SCAN single point in our DFT code (134 atoms): 167 s on 16 vCPUs (AMD EPYC).", "r²SCAN single point in our DFT code (197 atoms): 221 s on 60 vCPUs (AMD EPYC)."]}